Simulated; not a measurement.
{"material": "amorphous SiO₂/largely crystalline HfO₂ with an oxide layer of 75% Na and 25% Dy", "family": "dipole layers between amorphous silica and largely crystalline hafnia", "design": {"dopant": "Na", "codopant": "Dy", "share": 25}, "added_cations_1e14_per_cm2": {"Dy": 1.81, "Na": 5.44}, "method": "Learned potentials made this structure. NEP89 quenched the two films, and PET-MAD relaxed them, and then, with every mass set to 25 u, melted the middle of the stack at 5000 K, held it at 3200 K for 4.5 ps, cooled it to 1400 K in 9 ps and then to 100 K, and relaxed it. r²SCAN in our DFT code at 500 eV (PAW, Γ point, dipole correction) then relaxed it for up to 12 steps, towards 0.12 eV/Å. Atoms tagged 0 stayed where the potentials put them, and those tagged 2 moved as one body. The undoped stacks' and crystalline oxides' values were calculated beforehand in our DFT code, with the same PAW files. A threshold shift is the vacuum step of a blank, which is the same stack with a layer of HfO₂, less this stack's. The learned potential is poor for open 4f shells, so it melted Y in place of Dy, and only the DFT relaxation tells the two apart. There Dy is trivalent, with its 4f electrons held in the core, so their levels are left out of the gap.", "check_against_measurements": "This method missed its check: for six elements, differences between mean shifts were 0.32 V off, where 0.25 was allowed and predicting no change gives 0.44. That supports a large change's direction, and not its size. The other quantities are unchecked. Measured with Dy alone, in other stacks: about −0.25 V from a 1 nm cap, of which an unknown share reached the interface (Van Elshocht et al., Journal of Vacuum Science and Technology B 27, 209, 2009). No measured shift was compared for Na.", "limits": "There is no silicon channel, gate metal or fixed charge, and the layer was put at the interface by hand. The potentials have no explicit long-range electrostatics. PET-MAD's energies favour large dipoles more than r²SCAN's do, so it probably exaggerates differences between layers. The slab's free faces can set its gap. The melt's height is fixed by an assumed volume for each oxide, which the added thickness mostly repeats.", "note": "This is one small glass. Its step scatters from glass to glass by 0.6 to 1.2 V, depending on the layer, so only the mean of many is a prediction. A state's shares are as our DFT code divides it among the atoms, and another division would give other shares.", "caution": "Some of these results are doubtful; see the notes after them.", "zero_of_the_shifts": "The blank only adds HfO₂ to HfO₂, which should shift nothing, yet its vacuum step lies 0.26 ± 0.05 V from that of the stack with no layer, for an unknown cause. So the zero of these shifts is unsure by about that much, and those from the blank were mostly more negative than the measured ones.", "threshold_shift_of_all_cells_V": {"mean": -1.34, "standard_error": 0.082, "cells": 127, "mean_from_the_stack_with_no_layer": -1.087}, "r2SCAN": {"vacuum_step_hafnia_less_silica_eV": 0.273, "slab_gap_eV": 2.775, "highest_filled_state_shares": {"O": 0.94, "Si": 0.0, "Hf": 0.04, "Na": 0.01, "Dy": 0.0}, "lowest_empty_state_shares": {"O": 0.53, "Si": 0.46, "Hf": 0.0, "Na": 0.01, "Dy": 0.0}, "threshold_shift_V": -1.069, "largest_force_left_eV_per_angstrom": 0.077, "dopants": {"Dy": {"effective_coordination_number": 5.77, "oxygen_bond_angstrom": 2.32, "share_of_its_oxygens_on_Si": 0.07, "share_of_its_oxygens_on_Hf": 1.0}, "Na": {"effective_coordination_number": 3.51, "oxygen_bond_angstrom": 2.349, "share_of_its_oxygens_on_Si": 0.25, "share_of_its_oxygens_on_Hf": 0.94}}, "Si_O_Si_bridges": 45, "oxygens_on_one_Si": 6, "O_O_bonds": 0}, "structure_from_the_learned_potentials": {"cell_angstrom": [10.5, 10.5, 28.0], "elements": "O Si O O Si O O O Si O O O Si Si O O Si O O Si Si Si O O O O O O O Si Si O O Si O Si Si O Si O O O O O O O Si O O Si O Si O Si O Si O O O Si O O O Si O O Si Si O O O O O O Hf O O Hf O Hf O Hf O O Hf O O O O O O Hf O O Hf Hf O O Hf O Hf O O O O O O Hf Hf Hf O Hf O Hf Hf O Hf O O O O Hf O O O Hf Hf O O Hf O O O Hf O O Hf O O O Hf O O O Na O Na O O O O Na Na Dy Dy Na O Na", "tags": "11101001111001111000000001101101110011010000100011111010011010010000101122212222121121212211212111112211211111222112112211221221122212111222122111111111111111", "positions_angstrom": [[7.181, 8.336, 14.43], [0.124, 7.466, 11.09], [6.028, 6.216, 8.884], [5.727, 4.44, 7.104], [4.054, 8.269, 11.46], [9.86, 3.636, 5.705], [4.069, 10.345, 7.443], [4.996, 6.685, 14.367], [1.026, 1.902, 11.735], [6.825, 3.825, 9.459], [5.356, 8.424, 12.402], [3.89, 1.062, 5.101], [5.192, 7.603, 5.889], [6.452, 0.534, 10.386], [1.283, 7.287, 9.976], [0.83, 4.724, 9.605], [1.617, 6.014, 9.01], [2.062, 2.992, 5.453], [9.553, 6.292, 5.863], [6.739, 4.906, 8.262], [4.602, 10.347, 5.898], [10.162, 10.208, 6.331], [0.714, 2.523, 7.641], [4.682, 3.587, 5.016], [3.867, 2.398, 7.359], [4.973, 9.234, 15.048], [2.618, 1.592, 11.986], [0.279, 1.008, 5.533], [8.855, 2.238, 8.729], [8.441, 8.783, 9.29], [3.622, 2.554, 5.74], [3.22, 5.758, 8.936], [5.195, 0.654, 11.427], [5.611, 8.164, 14.026], [6.201, 0.14, 6.066], [4.479, 6.776, 8.732], [1.972, 8.116, 13.289], [0.457, 1.526, 10.186], [4.22, 1.172, 8.385], [3.25, 1.214, 9.633], [7.399, 4.626, 5.129], [4.439, 8.884, 5.191], [8.222, 4.952, 7.576], [5.248, 6.187, 5.094], [5.768, 1.047, 8.977], [1.017, 6.368, 7.57], [5.783, 4.693, 5.512], [9.318, 7.638, 8.198], [10.144, 5.984, 11.553], [10.485, 4.514, 10.978], [3.185, 9.602, 11.151], [3.595, 0.645, 11.123], [0.594, 8.232, 12.404], [8.778, 4.847, 6.029], [7.352, 9.642, 10.426], [7.301, 9.563, 6.568], [8.658, 9.953, 5.789], [0.864, 3.534, 11.91], [3.022, 7.31, 12.28], [10.303, 7.266, 6.954], [7.496, 1.705, 10.898], [10.142, 0.188, 7.885], [4.367, 7.405, 7.259], [8.044, 2.902, 9.951], [7.586, 9.566, 8.171], [0.325, 8.695, 6.3], [10.347, 1.604, 8.652], [0.586, 2.57, 6.025], [9.048, 3.776, 10.856], [6.732, 8.081, 6.166], [9.386, 8.394, 10.55], [4.448, 7.788, 9.974], [8.732, 9.427, 20.969], [5.232, 6.704, 21.168], [1.733, 8.178, 22.554], [4.802, 6.427, 17.35], [3.474, 1.782, 22.978], [10.479, 0.342, 21.448], [5.226, 4.174, 20.972], [10.479, 5.59, 21.455], [5.273, 2.909, 14.331], [5.235, 8.177, 22.559], [0.057, 5.805, 19.384], [9.002, 4.011, 18.113], [6.98, 0.34, 21.455], [7.701, 7.834, 18.916], [6.978, 1.78, 22.983], [3.408, 0.51, 19.244], [10.482, 9.473, 22.921], [1.73, 6.703, 21.166], [1.746, 6.453, 16.975], [8.72, 5.978, 18.533], [1.729, 1.454, 21.162], [7.403, 0.816, 14.53], [8.726, 2.926, 22.559], [1.72, 9.887, 18.616], [2.271, 1.917, 15.352], [8.293, 3.799, 14.642], [7.002, 2.646, 15.444], [3.43, 5.501, 19.35], [1.727, 2.926, 22.555], [6.986, 9.473, 22.931], [8.504, 9.406, 16.808], [6.366, 2.769, 19.006], [3.482, 7.034, 22.978], [7.259, 0.385, 19.353], [3.292, 4.641, 15.383], [5.232, 4.485, 18.409], [8.273, 2.364, 18.831], [1.836, 6.69, 18.876], [10.479, 1.779, 22.979], [3.48, 5.59, 21.453], [8.731, 6.704, 21.167], [1.324, 0.283, 14.665], [3.965, 2.782, 15.812], [8.729, 1.457, 21.166], [6.739, 9.995, 15.844], [3.004, 8.311, 18.837], [3.484, 9.476, 22.929], [10.484, 7.031, 22.982], [1.553, 9.975, 16.67], [8.768, 9.476, 18.736], [5.238, 9.424, 20.973], [5.23, 1.453, 21.169], [6.791, 5.529, 19.289], [8.733, 8.177, 22.556], [6.98, 5.589, 21.456], [0.207, 8.38, 18.514], [8.003, 1.677, 17.07], [3.48, 0.34, 21.452], [6.97, 4.222, 22.933], [1.736, 9.425, 20.968], [2.497, 9.589, 13.663], [5.226, 2.928, 22.557], [5.38, 1.268, 16.434], [6.005, 4.082, 16.641], [5.255, 1.055, 18.421], [8.721, 4.176, 20.975], [6.984, 7.03, 22.983], [1.727, 4.175, 20.972], [3.482, 6.474, 15.812], [10.472, 4.222, 22.929], [3.475, 4.225, 22.93], [9.12, 6.43, 16.691], [8.712, 9.586, 13.173], [10.314, 9.562, 14.69], [8.7, 2.279, 13.019], [3.961, 2.876, 17.948], [0.261, 1.167, 12.931], [5.692, 9.654, 17.748], [10.411, 0.416, 19.26], [10.004, 4.344, 15.984], [2.121, 2.847, 19.203], [0.035, 8.092, 16.191], [5.386, 7.889, 18.904], [7.232, 5.914, 15.354], [1.828, 7.265, 14.636], [4.463, 4.703, 13.28]]}, "structure_after_r2SCAN": {"cell_angstrom": [10.5, 10.5, 28.0], "elements": "O Si O O Si O O O Si O O O Si Si O O Si O O Si Si Si O O O O O O O Si Si O O Si O Si Si O Si O O O O O O O Si O O Si O Si O Si O Si O O O Si O O O Si O O Si Si O O O O O O Hf O O Hf O Hf O Hf O O Hf O O O O O O Hf O O Hf Hf O O Hf O Hf O O O O O O Hf Hf Hf O Hf O Hf Hf O Hf O O O O Hf O O O Hf Hf O O Hf O O O Hf O O Hf O O O Hf O O O Na O Na O O O O Na Na Dy Dy Na O Na", "tags": "11101001111001111000000001101101110011010000100011111010011010010000101122212222121121212211212111112211211111222112112211221221122212111222122111111111111111", "positions_angstrom": [[6.842, 8.096, 14.571], [0.026, 7.403, 11.098], [6.031, 6.222, 8.873], [5.727, 4.44, 7.104], [3.928, 8.213, 11.478], [9.86, 3.636, 5.705], [4.069, 10.345, 7.443], [4.622, 6.501, 14.358], [0.958, 1.845, 11.759], [6.825, 3.819, 9.448], [5.196, 8.309, 12.464], [3.89, 1.062, 5.101], [5.192, 7.603, 5.889], [6.414, 0.524, 10.387], [1.185, 7.277, 9.967], [0.824, 4.708, 9.613], [1.591, 6.013, 9.025], [2.062, 2.992, 5.453], [9.553, 6.292, 5.863], [6.739, 4.906, 8.262], [4.602, 10.347, 5.898], [10.162, 10.208, 6.331], [0.714, 2.523, 7.641], [4.682, 3.587, 5.016], [3.867, 2.398, 7.359], [4.61, 9.041, 15.073], [2.553, 1.539, 11.982], [0.279, 1.008, 5.533], [8.843, 2.227, 8.713], [8.377, 8.72, 9.296], [3.622, 2.554, 5.74], [3.201, 5.77, 8.925], [5.15, 0.627, 11.414], [5.296, 7.962, 14.098], [6.201, 0.14, 6.066], [4.479, 6.776, 8.732], [1.776, 8.082, 13.282], [0.432, 1.503, 10.179], [4.22, 1.172, 8.385], [3.239, 1.196, 9.623], [7.399, 4.626, 5.129], [4.439, 8.884, 5.191], [8.222, 4.952, 7.576], [5.248, 6.187, 5.094], [5.76, 1.059, 8.968], [1.017, 6.368, 7.57], [5.783, 4.693, 5.512], [9.318, 7.638, 8.198], [10.165, 5.911, 11.623], [10.493, 4.468, 10.995], [3.131, 9.58, 11.141], [3.545, 0.618, 11.122], [0.445, 8.269, 12.35], [8.778, 4.847, 6.029], [7.301, 9.635, 10.417], [7.301, 9.563, 6.568], [8.658, 9.953, 5.789], [0.864, 3.482, 11.915], [2.83, 7.298, 12.251], [10.303, 7.266, 6.954], [7.458, 1.698, 10.89], [10.142, 0.188, 7.885], [4.367, 7.405, 7.259], [8.037, 2.881, 9.947], [7.586, 9.566, 8.171], [0.325, 8.695, 6.3], [10.347, 1.604, 8.652], [0.586, 2.57, 6.025], [9.048, 3.761, 10.828], [6.732, 8.081, 6.166], [9.183, 8.168, 10.574], [4.408, 7.754, 9.999], [8.25, 9.262, 20.964], [4.751, 6.539, 21.163], [1.252, 8.014, 22.549], [4.367, 6.267, 17.345], [2.993, 1.618, 22.973], [9.998, 0.177, 21.443], [4.744, 4.01, 20.967], [9.998, 5.426, 21.45], [4.873, 2.705, 14.34], [4.753, 8.013, 22.554], [-0.415, 5.642, 19.368], [8.497, 3.857, 18.105], [6.499, 0.175, 21.45], [7.246, 7.679, 18.897], [6.497, 1.615, 22.978], [2.932, 0.351, 19.249], [10.001, 9.309, 22.916], [1.249, 6.539, 21.161], [1.304, 6.338, 16.934], [8.253, 5.828, 18.534], [1.247, 1.29, 21.157], [7.001, 0.625, 14.566], [8.245, 2.762, 22.554], [1.27, 9.712, 18.641], [1.852, 1.802, 15.418], [7.904, 3.606, 14.661], [6.602, 2.46, 15.458], [2.958, 5.337, 19.332], [1.245, 2.761, 22.55], [6.504, 9.309, 22.926], [8.123, 9.243, 16.815], [5.921, 2.61, 19.018], [3.0, 6.869, 22.973], [6.793, 0.228, 19.354], [2.894, 4.485, 15.385], [4.774, 4.316, 18.424], [7.83, 2.2, 18.861], [1.362, 6.517, 18.852], [9.997, 1.614, 22.974], [2.999, 5.426, 21.448], [8.25, 6.54, 21.162], [0.982, 0.14, 14.725], [3.58, 2.633, 15.84], [8.248, 1.292, 21.161], [6.325, 9.838, 15.922], [2.534, 8.14, 18.853], [3.003, 9.311, 22.925], [10.002, 6.867, 22.977], [1.141, 9.802, 16.682], [8.315, 9.318, 18.753], [4.756, 9.26, 20.968], [4.749, 1.288, 21.164], [6.307, 5.391, 19.287], [8.252, 8.013, 22.551], [6.498, 5.425, 21.451], [-0.252, 8.232, 18.509], [7.583, 1.488, 17.097], [2.998, 0.176, 21.447], [6.488, 4.057, 22.928], [1.255, 9.26, 20.964], [2.251, 9.556, 13.7], [4.745, 2.763, 22.553], [4.976, 1.097, 16.475], [5.54, 3.889, 16.642], [4.805, 0.885, 18.461], [8.239, 4.012, 20.97], [6.502, 6.865, 22.979], [1.245, 4.01, 20.967], [3.069, 6.312, 15.808], [9.99, 4.057, 22.924], [2.994, 4.06, 22.925], [8.685, 6.288, 16.706], [8.222, 9.38, 13.265], [9.941, 9.461, 14.643], [8.512, 2.052, 13.152], [3.521, 2.706, 17.97], [0.124, 1.129, 12.904], [5.243, 9.482, 17.787], [9.938, 0.27, 19.264], [9.58, 4.215, 16.038], [1.672, 2.667, 19.212], [-0.432, 7.983, 16.193], [4.928, 7.693, 18.93], [6.821, 5.703, 15.387], [1.548, 7.179, 14.576], [4.072, 4.507, 13.311]]}, "notes_on_the_results": {"known_limit": "Where our DFT code holds a lanthanide's 4f shell in the core, it uses pslibrary's PAW files with an added f projector. That projector was set by agreement with VASP, so a repeat in VASP isn't wholly independent. "}, "run_times": ["melt and quench of 2 cells with the learned potential PET-MAD, 64 runs (158 atoms): 2,603 to 5,170 s each on 4 vCPUs (AMD EPYC, Intel Xeon).", "r²SCAN relaxation in our DFT code, 127 runs (158 atoms): 119 to 779 s each on 16 vCPUs (AMD EPYC, Intel Xeon).", "HSE06 single point in our DFT code, 4 runs (158 atoms): 431 to 1,361 s each on 16 vCPUs (AMD EPYC, Intel Xeon)."]}